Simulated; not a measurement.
{"formula": "Sc6Rh5In", "space_group": "Immm", "property": "orbital make-up of the electronic states", "method": {"name": "r²SCAN, with Löwdin's projections of the states", "program": "our DFT code", "known_error": "In our tests on 61 crystals, our DFT code and VASP agreed within 0.05 eV on a centre and 1 point on a share nine times in ten, but another choice of orbitals often changes a share by 10 to 60% of itself, and typically moves a centre by 0.1 eV, or by 0.3 for an early metal's d and 0.7 for a metal's p."}, "notes": ["Our DFT code projects the states on free atoms' orbitals, made orthogonal by Löwdin's method, and our own script averages over energy, so counts and shares are approximate.", "A shell's centre is the mean energy of the middle 80% of its filled states, over all its element's atoms, and its marks are the means around their 10% and 90% points. Its count includes its share of the bonds, so a formally empty shell has one too.", "Energies are from the Fermi level, and states are counted down to −12 eV, or −17 for Sc 3d, In 5s and In 5p. A shell may have gaps between its marks, so its centre is a mean and needn't be a level. Weight in a distant band can pull a mark far out, and the centre too.", "Densities of states are of both spins, and are converged to about 5%, except beside narrow peaks and in dips. Those at the Fermi level are averaged over about 0.1 eV, so beside a steep edge they take in its tail.", "The rest of the states lies in shells that aren't named, such as most elements' outer s, or in no orbital, as between the atoms. Most metals' empty p shells aren't projected on, so their neighbours' counts and shares take in part of that weight.", "The d shell of Sc is wide enough to take in part of the neighbours' states, so its weight in the filled states and at the Fermi level can be too high.", "These states are calculated without spin–orbit coupling, which would split In 5p."], "structure": {"cell": {"a": 4.613, "b": 6.552, "c": 13.867}, "sites": [["Sc", "4g", 0, 0.2332, 0], ["Sc", "8l", 0, 0.2574, 0.3274], ["Rh", "2b", 0, 0.5, 0.5], ["Rh", "4i", 0, 0, 0.1672], ["Rh", "4j", 0.5, 0, 0.3358], ["In", "2c", 0.5, 0.5, 0]], "relaxed_in": "r²SCAN", "starting_structure": "a calculated one from the Alexandria database"}, "values": {"filled_shells": {"Sc 3d": {"electrons_per_atom": 1.8, "centre_eV": -2.44, "lower_mark_eV": -4.1, "upper_mark_eV": -0.5}, "Rh 4d": {"electrons_per_atom": 8.4, "centre_eV": -2.78, "lower_mark_eV": -3.9, "upper_mark_eV": -1.7}, "In 5s": {"electrons_per_atom": 1.2, "centre_eV": -6.43, "lower_mark_eV": -7.5, "upper_mark_eV": -2.3}, "In 5p": {"electrons_per_atom": 2.6, "centre_eV": -2.69, "lower_mark_eV": -4.7, "upper_mark_eV": -0.6}}, "states_at_the_fermi_level_per_eV_per_atom": 0.47, "mean_states_per_eV_per_atom_in_ranges_from_the_fermi_level": {"−1.5 to 0 eV": 0.46, "−0.3 to 0 eV": 0.52, "0 to 0.3 eV": 0.42, "0 to 1.5 eV": 0.81}, "shares_at_the_fermi_level_percent": {"Sc 3d": 37, "Rh 4d": 32, "In 5p": 7, "In 5s": 2, "the rest": 22}, "states_at_the_fermi_level_per_eV_per_atom_of_its_element": {"Sc 3d": 0.35, "Rh 4d": 0.37, "In 5s": 0.1, "In 5p": 0.41}}, "ground_state": {"method": "r²SCAN", "program": "our DFT code", "energy_above_hull_meV_per_atom": 71, "magnetic_order": "none"}, "notes_on_the_results": {"notes": ["Within 1.5 eV of the Fermi level the density of states, per eV and atom and averaged over about 0.1 eV, is highest (1.41) at the upper end of that range. Within 1.5 eV of the Fermi level it is lowest (0.34) at −0.75 eV."]}, "run_times": {"this_property": ["Our DFT code, r²SCAN single point with density of states (12 atoms, 8×8×8 k-mesh, 15×15×15 k-mesh for the density of states): 55 s on 16 vCPUs (AMD EPYC)."]}}